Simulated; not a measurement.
{"molecule": "Mo(CO)5", "what": "How pentacarbonylmolybdenum ionises, takes up an electron and breaks into ions, in the gas", "formula": "C5MoO5", "ligands": {"CO": "carbonyl"}, "about": "Each species is calculated as one molecule in vacuum, in its lowest form found. Molecules are chosen to fill series, and some have never been made.", "series": ["The ions of M(CO)5, in the gas", "The ions of Mo(CO)4L (L neutral), in the gas", "The ions of Mo(CO)ₙ, in the gas", "The ions of Mo(CO)₅₋ₙ(PF3)ₙ, in the gas", "Ions by the loss of CO from M(CO)5, in the gas", "Ions by the loss of CO from Mo(CO)4L (L neutral), in the gas", "Ions by the loss of L from Mo(CO)4L (L neutral), in the gas", "Ions by the loss of CO from Mo(CO)ₙ, in the gas"], "method": {"program": "PySCF 2.15.1, with density fitting. Our own code converges most of its orbitals, by direct minimisation, moves the atoms, and does some of its sums in a faster order.", "structures": "Relaxed in ωB97X-D3(BJ) and def2-TZVP (def2-SVP on C and H past 12 atoms), with core potentials beyond Kr, and with diffuse s and p functions for an anion. Differences of its forces gave the harmonic vibrations. Hirshfeld's charges and spins rest on spherical, spin-restricted Hartree–Fock atoms in their ground configurations, with fractional fillings.", "search": "A neutral's shapes, conformers and spins were searched with the learned potential OrbMol-v2, and then with DFT. Each ion was relaxed in its likely spins, first in def2-SVP, from the neutral's structure, from forms that the potential proposed and, with up to 8 atoms, from stretched and bent ones. It's the lowest form that any start reached, even if its bonds changed. Other isomers weren't searched for, and may lie lower.", "energies": "Differences of single points on those structures, with all electrons and scalar relativity (X2C), in x2c-TZVPPall with diffuse s, p and d functions (on H, x2c-TZVPall with a diffuse s). Each electronic state is the lowest found in ωB97X-D3(BJ), and the other methods start from it. Open shells are unrestricted, and so is a singlet where that was found to lower it. The main method is ωB97M-V, whose VV10 term is added after convergence, and B2GP-PLYP is a double hybrid. Each species has the spin that is lowest in ωB97M-V, unless all three other functionals put another lower. PBE0, and r²SCAN more so, tend to spread a hole or an extra electron too widely, which makes such ions too stable. An anion counts only if it holds its electron, in ωB97M-V and at its own structure, since the energy of one that doesn't depends on the basis.", "shared_terms": "Every method's value includes the same spin–orbit shift, from two-component X2C with Boettger's screening, in a split-valence basis, with 30% exact and 70% non-collinear Slater exchange, whose spin part is scaled where a transition metal's spin would otherwise change. In tests that scaling itself lowered a state by up to 0.14 eV (2% of an ionisation energy), and which states had it isn't recorded. The shift can also miss much of a degenerate level's lowering, which matters most in small radicals of heavy metals. Adiabatic values and thresholds are for 0 K, with the same unscaled zero-point energies. Vertical ones have none. An affinity is positive where the anion lies below the neutral.", "neutrals_whose_search_was_refined_in_PBE0-D3(BJ)_in_dft": ["Mo(CO)5", "Mo(CO)4", "CO"]}, "checks_against_measurements": ["On 24 measured vertical ionisation energies of transition metals' compounds (d⁰ and d¹⁰ halides and oxides, metallocenes and two carbonyls), ωB97M-V is off by a mean of 0.22 eV (2.3%), which passes the limit of 5% that was set beforehand, as do its trends. Its mean signed error is -0.7%, and its largest is 0.64 eV. Its differences between related molecules are 32% off, and 27 of the 30 that are clearly not zero have the right sign. The other methods' mean errors are PBE0-D3(BJ) 3.5% on 24, r²SCAN-D4 4.2% on 24, B2GP-PLYP-D3(BJ) 4.2% on 24, CCSD(T) 1.6% on 16.", "On 23 measured adiabatic ionisation energies of transition metals' compounds (small oxides, carbonyls, Cp compounds and three monofluorides), ωB97M-V is off by a mean of 0.22 eV (2.9%), which passes the limit of 5% that was set beforehand, as do its trends. Its mean signed error is -1.8%, and its largest is 0.68 eV. Its differences between related molecules are 16% off, and 37 of the 38 that are clearly not zero have the right sign. The other methods' mean errors are PBE0-D3(BJ) 2.4% on 23, r²SCAN-D4 2.7% on 23, B2GP-PLYP-D3(BJ) 7.1% on 23, CCSD(T) 1.7% on 14.", "On 36 measured adiabatic electron affinities of transition metals' compounds (mostly oxides and carbonyls, with only two halides), ωB97M-V is off by a mean of 0.20 eV (9.8%), which passes the limit of 12% that was set beforehand, as do its trends. Its mean signed error is -5.6%, and its largest is 0.82 eV. Its differences between related molecules are 32% off, and 71 of the 72 that are clearly not zero have the right sign. The other methods' mean errors are PBE0-D3(BJ) 9.5% on 36, r²SCAN-D4 10.7% on 36, B2GP-PLYP-D3(BJ) 18.5% on 36, CCSD(T) 4.9% on 30.", "On 14 measured vertical detachment energies (two thirds of them of metal halides' closed-shell anions), ωB97M-V is off by a mean of 0.13 eV (2.7%), but that is too few to judge. It gave no value for 1 more. Its mean signed error is -2.0%, and its largest is 0.22 eV. Its differences between related molecules are 17% off, and 5 of the 5 that are clearly not zero have the right sign. The other methods' mean errors are PBE0-D3(BJ) 11.1% on 14, r²SCAN-D4 15.0% on 14, B2GP-PLYP-D3(BJ) 5.4% on 14, CCSD(T) 1.2% on 14.", "On 16 measured thresholds of dissociative ionisation (of halomethanes, three hydrides and three carbonyls), ωB97M-V is off by a mean of 0.25 eV (2.1%), which passes the limit of 3% that was set beforehand, as do its trends. It had no case like this one, so this counts as unchecked.", "Vertical affinities and the other thresholds have no check of their own."], "check_of_the_search": "120 of these molecules, of up to 25 atoms, were drawn at random and calculated again from other starts, with twice the search. Of 63 main-group ones, 59 kept their ionisation energies and adiabatic affinity within 0.05 eV (about 0.5% of an ionisation energy), and in 1 a value changed by over 0.2 eV or only one search found the ion. Of 57 with a transition metal, 54 kept their ionisation energies and adiabatic affinity within 0.05 eV (about 0.5% of an ionisation energy), and in none a value changed by over 0.2 eV or only one search found the ion.", "check_in_a_second_code": "Psi4 1.11 repeated ωB97M-V's single points for 56 small molecules drawn at random, from its own first guess and with no search for the electronic state. Of 99 adiabatic ionisation energies and affinities, 88 agree within 0.02 eV (about 0.2% of an ionisation energy, or 1% of an affinity), and 9 differ by over 0.1 eV. In 8 of those Psi4's total energies are the higher, as they would be if it stopped in a higher state. The median difference is 0.3 meV. ", "doubts": ["Some of these results are doubtful; see the notes after them."], "ionisation": {"vertical_ionisation_energy": {"eV": {"ωB97M-V": 8.2, "PBE0-D3(BJ)": 8.52, "r²SCAN-D4": 8.64, "B2GP-PLYP-D3(BJ)": 8.59}, "agreement": "They agree on its sign, and span 0.44 eV (5% of ωB97M-V's).", "of_which_eV": {"spin–orbit": -0.01}}, "adiabatic_ionisation_energy": {"eV": {"ωB97M-V": 7.85, "PBE0-D3(BJ)": 8.3, "r²SCAN-D4": 8.49, "B2GP-PLYP-D3(BJ)": 8.41}, "agreement": "They agree on its sign, and span 0.64 eV (8% of ωB97M-V's).", "of_which_eV": {"zero-point": -0.03, "spin–orbit": 0.0}}, "the_ion's_relaxation_from_the_neutral's_structure_in_ωB97M-V_eV": -0.32, "the_orbital_that_is_emptied_in_ωB97M-V": {"percent_on": {"Mo 4d": 68, "O 2p": 19, "C 2p": 11}, "rms_radius_Å": 1.8, "without_that_electron_it_is_a": "doublet"}}, "attachment": {"vertical_electron_affinity": {"eV": {"ωB97M-V": 1.58, "PBE0-D3(BJ)": 1.77, "r²SCAN-D4": 1.86, "B2GP-PLYP-D3(BJ)": 1.72}, "agreement": "They agree on its sign, and span 0.28 eV (18% of ωB97M-V's).", "of_which_eV": {"spin–orbit": 0.0}}, "adiabatic_electron_affinity": {"eV": {"ωB97M-V": 1.77, "PBE0-D3(BJ)": 2.0, "r²SCAN-D4": 2.14, "B2GP-PLYP-D3(BJ)": 1.96}, "agreement": "They agree on its sign, and span 0.37 eV (21% of ωB97M-V's).", "of_which_eV": {"zero-point": 0.03, "spin–orbit": 0.0}}, "anion's_vertical_detachment_energy": {"eV": {"ωB97M-V": 2.02, "PBE0-D3(BJ)": 2.2, "r²SCAN-D4": 2.26, "B2GP-PLYP-D3(BJ)": 2.12}, "agreement": "They agree on its sign, and span 0.24 eV (12% of ωB97M-V's).", "of_which_eV": {"spin–orbit": 0.0}}, "the_ion's_relaxation_from_the_neutral's_structure_in_ωB97M-V_eV": -0.15, "the_extra_electron's_orbital_in_the_relaxed_anion_in_ωB97M-V": {"percent_on": {"C 2p": 46, "Mo 4d": 21, "O 2p": 18, "Mo 5s": 5, "beyond the free atoms' filled and partly filled shells": 6}, "rms_radius_Å": 2.2, "without_that_electron_it_is_a": "singlet"}}, "breaking": {"a_threshold_is": "The least energy that an electron has to bring, for two parts at rest in their lowest forms. An ion can appear later than that, since no barrier or rate of breaking is calculated, and attachment happens only at the molecule's resonances, which aren't calculated either. A negative threshold means that the step gives out energy. To break a bond into neutrals or an ion pair, an electron usually has to excite the molecule first, which can take several eV more than the energy given. Only the breaks that are listed were calculated, and another, such as one within a ligand or the loss of H2 or HX, may need less.", "breaks": [{"parts": [{"species": "Mo(CO)4", "name": "tetracarbonylmolybdenum", "spins": {"Mo(CO)4": "singlet"}, "notes": ["Its ions weren't calculated here."]}, {"species": "CO", "name": "carbon monoxide", "spins": {"CO": "singlet", "CO⁺": "doublet"}, "in_ωB97M-V_eV": {"adiabatic ionisation energy": 14.21}, "notes": ["No form of CO⁻ was found that holds its electron and lies less than 1 eV above CO, in ωB97X-D3(BJ) and without zero-point energy."]}], "thresholds": [{"bond dissociation energy at 0 K": "Mo(CO)5 → Mo(CO)4 + CO", "eV": {"ωB97M-V": 1.5, "PBE0-D3(BJ)": 1.69, "r²SCAN-D4": 1.72, "B2GP-PLYP-D3(BJ)": 1.67}, "agreement": "They agree on its sign, and span 0.22 eV (15% of ωB97M-V's).", "of_which_eV": {"zero-point": -0.08, "spin–orbit": 0.0}}, {"dissociative ionisation": "e⁻ + Mo(CO)5 → Mo(CO)4 + CO⁺ + 2 e⁻", "eV": {"ωB97M-V": 15.71, "PBE0-D3(BJ)": 15.67, "r²SCAN-D4": 15.55, "B2GP-PLYP-D3(BJ)": 15.7}, "agreement": "They agree on its sign, and span 0.16 eV (1% of ωB97M-V's).", "of_which_eV": {"zero-point": -0.08, "spin–orbit": 0.0}, "dissociation_energy_of_Mo(CO)5⁺_into_these_in_ωB97M-V_eV": 7.86}]}], "notes": ["Some or all of the channels that give an ion of Mo(CO)4 are missing here, and they may need much less than those given."]}, "structures": [{"species": "Mo(CO)5", "spin": "singlet", "in_ωB97X-D3(BJ)": {"parts": [{"part": "Mo", "count": 1, "Hirshfeld_charge_e": 0.3}, {"part": "CO", "count": 4, "distances_Å": {"Mo–C": 2.055}, "Hirshfeld_charge_e": -0.04}, {"part": "CO", "count": 1, "distances_Å": {"Mo–C": 1.933}, "Hirshfeld_charge_e": -0.12}], "angles_degrees": {"C–Mo–C": [88, 89, 90, 177]}, "zero_point_energy_eV": 1.131, "atoms_Å": "Mo 0.000 0.000 0.000; C 1.728 0.768 -0.804; O 2.645 1.211 -1.312; C -0.895 0.401 -1.666; O -1.427 0.636 -2.655; C -1.777 -0.743 0.717; O -2.792 -1.136 1.048; C -0.520 1.875 0.662; O -0.843 2.924 0.961; C 0.463 -1.851 -0.764; O 0.679 -2.856 -1.252"}}, {"species": "Mo(CO)5⁺", "spin": "doublet", "⟨S²⟩_in_ωB97M-V": 0.75, "spins_relaxed": ["doublet", "quartet"], "starts_relaxed": {"by the learned potential": 36, "by DFT": 5}, "in_ωB97X-D3(BJ)": {"parts": [{"part": "Mo", "count": 1, "Hirshfeld_charge_e": 0.48, "Hirshfeld_spin": 0.73}, {"part": "CO", "count": 2, "distances_Å": {"Mo–C": 2.119}, "Hirshfeld_charge_e": 0.11, "Hirshfeld_spin": 0.04}, {"part": "CO", "count": 2, "distances_Å": {"Mo–C": 2.104}, "Hirshfeld_charge_e": 0.1, "Hirshfeld_spin": 0.04}, {"part": "CO", "count": 1, "distances_Å": {"Mo–C": 2.01}, "Hirshfeld_charge_e": 0.09, "Hirshfeld_spin": 0.11}], "angles_degrees": {"C–Mo–C": [85, 86, 94, 95, 96, 179]}, "zero_point_energy_eV": 1.1, "atoms_Å": "Mo 0.000 0.000 0.000; C -1.038 1.554 -1.000; O -1.557 2.388 -1.545; C 1.248 1.547 0.690; O 1.931 2.381 1.010; C 1.337 -0.244 -1.481; O 2.095 -0.381 -2.305; C -1.272 -1.544 -0.704; O -1.915 -2.380 -1.091; C 1.015 -1.553 0.992; O 1.570 -2.401 1.479"}}, {"species": "Mo(CO)5⁻", "spin": "doublet", "⟨S²⟩_in_ωB97M-V": 0.76, "spins_relaxed": ["doublet", "quartet"], "starts_relaxed": {"by the learned potential": 19, "by DFT": 3}, "in_ωB97X-D3(BJ)": {"parts": [{"part": "Mo", "count": 1, "Hirshfeld_charge_e": 0.1, "Hirshfeld_spin": 0.35}, {"part": "CO", "count": 4, "distances_Å": {"Mo–C": 2.03}, "Hirshfeld_charge_e": -0.21, "Hirshfeld_spin": 0.17}, {"part": "CO", "count": 1, "distances_Å": {"Mo–C": 1.933}, "Hirshfeld_charge_e": -0.26, "Hirshfeld_spin": -0.04}], "angles_degrees": {"C–Mo–C": [89, 90, 94, 172]}, "zero_point_energy_eV": 1.098, "atoms_Å": "Mo 0.000 0.000 0.000; C 0.253 -1.589 1.237; O 0.409 -2.503 1.926; C -0.412 1.705 -1.021; O -0.638 2.667 -1.618; C 1.033 -0.778 -1.437; O 1.653 -1.246 -2.300; C -1.756 -0.788 -0.644; O -2.745 -1.242 -1.028; C 1.600 0.909 0.857; O 2.522 1.418 1.330"}}], "notes_on_the_results": {"doubts": ["ωB97M-V lies 0.45 eV outside the other functionals' range for the adiabatic ionisation energy (and over 0.3 eV for the vertical ionisation energy), so the main value is unsure. In smaller compounds of transition metals where it did so, CCSD(T) usually lay towards the others."]}, "run_times": ["ωB97X-D3(BJ) relaxations of a neutral species, with its vibrations, and its single points in four functionals and with spin–orbit coupling, and its ions at that structure, its Hartree–Fock orbitals and its dipole in small fields, in PySCF (11 atoms): 2,296 s on 8 vCPUs (Intel Xeon).", "search over the ions' shapes, conformers and spins, with the learned potential OrbMol-v2 (11 atoms): 62 s on 4 vCPUs (AMD EPYC).", "ωB97X-D3(BJ) relaxations of a cation, with its vibrations, and its single points in four functionals and with spin–orbit coupling, in PySCF (11 atoms): 4,639 s on 8 vCPUs (AMD EPYC).", "ωB97X-D3(BJ) relaxations of an anion, with its vibrations, and its single points in four functionals and with spin–orbit coupling, in PySCF (11 atoms): 5,118 s on 8 vCPUs (Intel Xeon).", "ωB97X-D3(BJ) relaxations of a neutral species, with its vibrations, and its single points in four functionals and with spin–orbit coupling, in PySCF (9 atoms): 640 s on 8 vCPUs (AMD EPYC).", "ωB97X-D3(BJ) relaxations of a neutral species, with its vibrations, and its single points in four functionals and with spin–orbit coupling, and its ions at that structure, its Hartree–Fock orbitals and its dipole in small fields, in PySCF (2 atoms): 21 s on 4 vCPUs (AMD EPYC).", "ωB97X-D3(BJ) relaxations of a cation, with its vibrations, and its single points in four functionals and with spin–orbit coupling, in PySCF (2 atoms): 26 s on 4 vCPUs (AMD EPYC).", "ωB97X-D3(BJ) relaxations of an anion, in PySCF (2 atoms): 14 s on 4 vCPUs (AMD EPYC)."]}